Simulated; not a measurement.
{"formula": "Sr2Pd3Bi4", "space_group": "I4/mmm", "property": "relaxed structure and formation energy", "method": {"name": "r²SCAN+rVV10", "program": "dft"}, "notes": ["A learned potential took the relaxation's first steps, and DFT finished it. No distortion of lower symmetry was looked for, except any that an order of spins or orbitals brings, so the crystal may be unstable against one.", "The values with spin–orbit coupling rest on a further run, with no atom moved. All the others leave it out. In our tests on four compounds of Pb, formation energies lay 0.12 eV per atom below measured enthalpies on average without the coupling, and 0.03 below with it.", "The hull is built from a list of measured and predicted phases of these elements, in the same method. Most of those were relaxed by a learned potential and then loosely by DFT, which in a few left the potential's cell as it was.", "In our tests the cohesive energies of 22 transition metals missed by 0.4 eV per atom on average, and a compound carries its elements' errors in proportion.", "Without spin–orbit coupling, which lowers free atoms of Tl, Pb, Bi and Po, the cohesive energy is too high.", "The states at the Fermi level are averaged over about 0.1 eV.", "A label such as Sr1 counts that element's sites, in the structure's order.", "The formation energy is relative to fcc Sr (ferromagnetic in r²SCAN+rVV10, unlike the real metal; the moments lower that metal by about 8 meV per Sr atom), fcc Pd (ferromagnetic in r²SCAN+rVV10, unlike the real metal; the moments lower that metal by about 10 meV per Pd atom) and rhombohedral Bi.", "Our list of phases has no other structure of this formula, so none was compared."], "values": {"formation_energy_eV_per_atom": -0.66, "energy_above_hull_meV_per_atom": 0, "cohesive_energy_eV_per_atom": 3.71, "band_gap_eV": 0.0, "states_at_fermi_level_per_eV_per_atom": 0.4, "unenhanced_sommerfeld_coefficient_mJ_per_K2_per_mol_of_atoms": 0.95, "density_g_per_cm3": 9.3, "volume_Å3_per_atom": 26.39, "magnetic_order": "none", "formation_energy_with_spin_orbit_eV_per_atom": -0.629, "band_gap_with_spin_orbit_eV": 0.0, "states_at_fermi_level_with_spin_orbit_per_eV_per_atom": 0.4, "dimensions_of_bonding": 3, "is_polar": false, "nearest_neighbours_Å": {"Pd–Bi": 2.7, "Sr–Pd": 3.32}, "neighbours": {"Sr1": "4 Pd at 3.32 Å and 8 Bi (4 at 3.42 and 4 at 3.64 Å) [distorted cuboctahedron]", "Sr2": "8 Pd (4 at 3.56 and 4 at 3.63 Å) and 8 Bi (4 at 3.58 and 4 at 3.72 Å) [1 more Bi at 4.05 Å]", "Pd1": "4 Bi at 2.85 Å, 4 Sr at 3.32 Å and 4 Pd at 3.34 Å", "Pd2": "4 Bi at 2.74 Å, 4 Pd at 3.34 Å and 4 Sr at 3.56 Å", "Pd3": "5 Bi (1 at 2.70 and 4 at 2.78 Å) and 4 Sr at 3.63 Å", "Bi1": "5 Pd (1 at 2.70 and 4 at 2.74 Å) and 4 Sr at 3.58 Å [1 more Sr at 4.05 Å]", "Bi2": "4 Pd at 2.85 Å, 1 Bi at 3.18 Å and 4 Sr at 3.42 Å", "Bi3": "2 Pd at 2.78 Å (116° apart), 4 Bi at 3.34 Å and 4 Sr (2 at 3.64 and 2 at 3.72 Å)"}, "lowest_mixture_of_other_formulas": [{"formula": "SrPd2Bi2", "space_group": "P2_1/m", "share_of_atoms": 0.741, "formation_energy_eV_per_atom": -0.637, "structure_is_from": "the Materials Project"}, {"formula": "Sr2Bi3", "space_group": "Pnna", "share_of_atoms": 0.185, "formation_energy_eV_per_atom": -0.855, "structure_is_from": "the Materials Project"}, {"formula": "PdBi", "space_group": "P6_3/mmc", "share_of_atoms": 0.074, "formation_energy_eV_per_atom": -0.306, "structure_is_from": "the Materials Project"}], "energy_above_that_mixture_meV_per_atom": -7}, "structure": {"cell": {"a": 4.723, "c": 42.584}, "sites": [["Sr", "4e", 0, 0, 0.0548], ["Sr", "4e", 0, 0, 0.1874], ["Pd", "4c", 0, 0.5, 0], ["Pd", "4d", 0, 0.5, 0.25], ["Pd", "4e", 0, 0, 0.3458], ["Bi", "4e", 0, 0, 0.2824], ["Bi", "4e", 0, 0, 0.4626], ["Bi", "8g", 0, 0.5, 0.1199]], "relaxed_in": "r²SCAN+rVV10", "before_relaxation": {"source": "a guess, made by putting other elements into another crystal's structure, and relaxing or resizing it with learned potentials", "space_group": "I4/mmm", "cell": {"a": 4.761, "c": 42.819}, "sites": [["Sr", "4e", 0, 0, 0.056], ["Sr", "4e", 0, 0, 0.1881], ["Pd", "4c", 0, 0.5, 0], ["Pd", "4d", 0, 0.5, 0.25], ["Pd", "4e", 0, 0, 0.3454], ["Bi", "4e", 0, 0, 0.2824], ["Bi", "4e", 0, 0, 0.4634], ["Bi", "8g", 0, 0.5, 0.1207]]}}, "notes_on_the_results": {"notes": ["The relaxed crystal is itself among the listed phases, one built by analogy with a form of Ca₂Pd₃Sb₄.", "No lower state came from starting with parallel or opposed spins."], "on_the_method": {"known_error": "On compounds with a large volume per atom in our tests, it missed measured formation enthalpies by 0.06 eV per atom and volumes by 1.7% on average. Its competing phases and elements may have used any of our builds. Put on one zero, their energies agreed within 0.13 meV per atom in nine of ten, but about one magnetic run in fifty ended in another state."}}, "run_times": {"relaxation_and_ground_state": ["The learned potential PET-MAD, first guess at the structure, which DFT may not use (18 atoms): 11 s on 4 vCPUs (Intel Xeon).", "r²SCAN+rVV10 single point, 2 runs (18 atoms): 16 s (25 k-points, spin-polarised) and 16 s (81 k-points, light settings) on 4 vCPUs (AMD EPYC).", "r²SCAN+rVV10 single point, 11 runs: from 8 s (18 atoms, 128 k-points, light settings) to 62 s (36 atoms, 100 k-points, spin-polarised, light settings) on 16 vCPUs, summing to 4.3 min.", "r²SCAN+rVV10 relaxation (18 atoms, 81 k-points, 5 steps): 20 s on 16 vCPUs (Intel Xeon).", "r²SCAN+rVV10 single point with band energies (18 atoms, 121 k-points, bands at 71 k-points): 19 s on 16 vCPUs (AMD EPYC).", "r²SCAN+rVV10 single point with density of states (18 atoms, 49 k-points, 392-point k-mesh for the density of states): 17 s on 16 vCPUs (AMD EPYC).", "r²SCAN+rVV10+SOC single point with density of states (18 atoms, 49 k-points, 392-point k-mesh for the density of states): 60 s on 16 vCPUs (AMD EPYC).", "Together these used 1.7 vCPU-hours."]}}